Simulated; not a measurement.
{"material": "amorphous Nb₀.₈Ho₀.₂O₂.₃ on GaN", "family": "amorphous insulators on GaN and silicon carbide", "design": {"channel": "GaN", "host": "Nb", "guest": "Ho", "share": 0.2, "nitrogen": 0}, "what": "one periodic stack of amorphous Nb₀.₈Ho₀.₂O₂.₃ and GaN(0001), with two interfaces", "formula": "Ga120Ho6Nb24H18N120O78", "method": "Quenched from the melt with the learned potential PET-MAD, and partly relaxed in r²SCAN (our DFT code) with the channel's inner planes held. The barriers use this stack's line-up, HSE06 edges for the channel, and dielectric-dependent PBE0 edges for the vibrating glass. The channel is two mirrored halves, whose backs are capped with hydrogen and face each other across a gap.", "check_against_measurements": {"summary": "Barriers for holes were compared with 18 photoemission values from three groups, mostly of simple oxides on GaN. A change of insulator within one group's values was 0.63 eV off, against 1.03 eV for predicting no change, but among the metal oxides alone it was hardly better than predicting no change. Barriers for electrons failed the same check (1.6 eV off, no better than no change), and oxynitrides, the interface's own dipole and the other properties are unchecked.", "properties": {"barrier for holes": {"bar": "missed, with an error in a change of 0.63 eV, where 0.5 was allowed and predicting no change gives 1.03", "least_change_taken_as_resolved": "0.65 eV"}}, "failed": {"barrier for electrons": "an error in a change of 1.63 eV, against a bar of 0.50 and 1.60 for predicting no change"}}, "known_limit": "Against 12 measured cases on GaN and SiC, ten of this method's conduction edges were within about 0.8 eV, as often high as low. MgO's was about 3 eV too low, and that of an oxide of Al and Ti 1.5 eV too high. So a change in the barrier for electrons between insulators was no better than predicting none. Where our DFT code holds a lanthanide's 4f shell in the core, it uses pslibrary's PAW files with an added f projector. That projector was set by agreement with VASP, so a repeat in VASP isn't wholly independent.", "caveats": ["The learned potential treated Ho as Y. DFT has Ho with its 4f shell in the core, so the edges leave out any 4f levels.", "By our own rule, a cell is partly crystallised if its cations' strongest Bragg peak is over half a perfect crystal's. Glassy ones have 0.15 to 0.4 of it, and some lie between.", "The hybrid's gaps of these glasses can miss those of real films by about 2 eV either way. Silica's is 9.9 eV against a measured 8.9 (Afanas'ev and Stesmans, 2000), and MgO's barriers on GaN are 2.3 eV for holes and 0.1 for electrons, against a measured 1.2 and 2.8 (Supardan and colleagues, 2019)."], "quench_ps": 13.8, "partly_crystallised": false, "strongest_bragg_peak_of_the_cations": 0.332, "barriers_ev": {"electrons": 0.565, "holes": 1.592}, "r2scan_gap_at_one_k_point_ev": 1.824, "largest_force_left_ev_angstrom": 0.443, "structure_from_learned_potential": {"lattice_angstrom": [[9.567, 5.524, 0.0], [-9.567, 5.524, 0.0], [0.0, 0.0, 50.075]], "sites_fractional": [["Ga", 0.9942, 0.4978, 0.5594], ["Ga", 0.1649, 0.8298, 0.5645], ["Ga", 0.0015, 0.0046, 0.5616], ["Ga", 0.1638, 0.3361, 0.5575], ["Ga", 0.3314, 0.6663, 0.5575], ["Ga", 0.3301, 0.1673, 0.5615], ["Ga", 0.4958, 0.4978, 0.5606], ["Ga", 0.6663, 0.8324, 0.5579], ["Ga", 0.4977, 0.9988, 0.5612], ["Ga", 0.6622, 0.3356, 0.5597], ["Ga", 0.8323, 0.6687, 0.5608], ["Ga", 0.8302, 0.166, 0.5607], ["N", 0.1627, 0.6652, 0.5472], ["N", 0.3301, 0.999, 0.5495], ["N", 0.1656, 0.1677, 0.547], ["N", 0.3331, 0.4999, 0.5464], ["N", 0.4999, 0.8352, 0.5465], ["N", 0.4943, 0.3306, 0.5473], ["N", 0.6643, 0.6647, 0.5472], ["N", 0.8339, 0.0007, 0.5475], ["N", 0.6626, 0.1669, 0.5481], ["N", 0.8301, 0.5022, 0.547], ["N", 0.0008, 0.8362, 0.5495], ["N", 0.9948, 0.3313, 0.5466], ["Ga", 0.1656, 0.667, 0.5086], ["Ga", 0.3324, 0.9994, 0.5097], ["Ga", 0.1667, 0.1661, 0.5085], ["Ga", 0.334, 0.5, 0.5079], ["Ga", 0.5002, 0.8342, 0.508], ["Ga", 0.4988, 0.3325, 0.5086], ["Ga", 0.6665, 0.6658, 0.5084], ["Ga", 0.8344, 0.0007, 0.5086], ["Ga", 0.6659, 0.1665, 0.5089], ["Ga", 0.8329, 0.5005, 0.5084], ["Ga", 0.0008, 0.8339, 0.5097], ["Ga", 0.9989, 0.333, 0.5081], ["N", 0.0, 0.5, 0.4957], ["N", 0.1667, 0.8333, 0.4957], ["N", 0.0, 0.0, 0.4957], ["N", 0.1667, 0.3333, 0.4957], ["N", 0.3333, 0.6667, 0.4957], ["N", 0.3333, 0.1667, 0.4957], ["N", 0.5, 0.5, 0.4957], ["N", 0.6667, 0.8333, 0.4957], ["N", 0.5, 0.0, 0.4957], ["N", 0.6667, 0.3333, 0.4957], ["N", 0.8333, 0.6667, 0.4957], ["N", 0.8333, 0.1667, 0.4957], ["Ga", 0.0, 0.5, 0.4566], ["Ga", 0.1667, 0.8333, 0.4566], ["Ga", 0.0, 0.0, 0.4566], ["Ga", 0.1667, 0.3333, 0.4566], ["Ga", 0.3333, 0.6667, 0.4566], ["Ga", 0.3333, 0.1667, 0.4566], ["Ga", 0.5, 0.5, 0.4566], ["Ga", 0.6667, 0.8333, 0.4566], ["Ga", 0.5, 0.0, 0.4566], ["Ga", 0.6667, 0.3333, 0.4566], ["Ga", 0.8333, 0.6667, 0.4566], ["Ga", 0.8333, 0.1667, 0.4566], ["N", 0.1667, 0.6667, 0.4438], ["N", 0.3333, 1.0, 0.4438], ["N", 0.1667, 0.1667, 0.4438], ["N", 0.3333, 0.5, 0.4438], ["N", 0.5, 0.8333, 0.4438], ["N", 0.5, 0.3333, 0.4438], ["N", 0.6667, 0.6667, 0.4438], ["N", 0.8333, 1.0, 0.4438], ["N", 0.6667, 0.1667, 0.4438], ["N", 0.8333, 0.5, 0.4438], ["N", 0.0, 0.8333, 0.4438], ["N", 1.0, 0.3333, 0.4438], ["Ga", 0.1667, 0.6667, 0.4047], ["Ga", 0.3333, 1.0, 0.4047], ["Ga", 0.1667, 0.1667, 0.4047], ["Ga", 0.3333, 0.5, 0.4047], ["Ga", 0.5, 0.8333, 0.4047], ["Ga", 0.5, 0.3333, 0.4047], ["Ga", 0.6667, 0.6667, 0.4047], ["Ga", 0.8333, 1.0, 0.4047], ["Ga", 0.6667, 0.1667, 0.4047], ["Ga", 0.8333, 0.5, 0.4047], ["Ga", 0.0, 0.8333, 0.4047], ["Ga", 1.0, 0.3333, 0.4047], ["N", 0.0, 0.5, 0.3919], ["N", 0.1667, 0.8333, 0.3919], ["N", 0.0, 0.0, 0.3919], ["N", 0.1667, 0.3333, 0.3919], ["N", 0.3333, 0.6667, 0.3919], ["N", 0.3333, 0.1667, 0.3919], ["N", 0.5, 0.5, 0.3919], ["N", 0.6667, 0.8333, 0.3919], ["N", 0.5, 0.0, 0.3919], ["N", 0.6667, 0.3333, 0.3919], ["N", 0.8333, 0.6667, 0.3919], ["N", 0.8333, 0.1667, 0.3919], ["Ga", 0.0, 0.5, 0.3529], ["Ga", 0.1667, 0.8333, 0.3529], ["Ga", 0.0, 0.0, 0.3529], ["Ga", 0.1667, 0.3333, 0.3529], ["Ga", 0.3333, 0.6667, 0.3529], ["Ga", 0.3333, 0.1667, 0.3529], ["Ga", 0.5, 0.5, 0.3529], ["Ga", 0.6667, 0.8333, 0.3529], ["Ga", 0.5, 0.0, 0.3529], ["Ga", 0.6667, 0.3333, 0.3529], ["Ga", 0.8333, 0.6667, 0.3529], ["Ga", 0.8333, 0.1667, 0.3529], ["N", 0.1667, 0.6667, 0.3401], ["N", 0.3333, 1.0, 0.3401], ["N", 0.1667, 0.1667, 0.3401], ["N", 0.3333, 0.5, 0.3401], ["N", 0.5, 0.8333, 0.3401], ["N", 0.5, 0.3333, 0.3401], ["N", 0.6667, 0.6667, 0.3401], ["N", 0.8333, 1.0, 0.3401], ["N", 0.6667, 0.1667, 0.3401], ["N", 0.8333, 0.5, 0.3401], ["N", 0.0, 0.8333, 0.3401], ["N", 1.0, 0.3333, 0.3401], ["H", 0.3333, 1.0, 0.3197], ["H", 0.1667, 0.1667, 0.3197], ["H", 0.3333, 0.5, 0.3197], ["H", 0.5, 0.8333, 0.3197], ["H", 0.6667, 0.6667, 0.3197], ["H", 0.6667, 0.1667, 0.3197], ["H", 0.8333, 0.5, 0.3197], ["H", 0.0, 0.8333, 0.3197], ["H", 1.0, 0.3333, 0.3197], ["Ga", 0.0056, 0.5033, 0.9987], ["Ga", 0.1709, 0.8363, 0.0031], ["Ga", 0.0015, 0.0032, 0.0011], ["Ga", 0.1719, 0.3388, 0.9998], ["Ga", 0.3378, 0.6721, 0.003], ["Ga", 0.3401, 0.17, 0.9999], ["Ga", 0.5053, 0.5045, 0.9979], ["Ga", 0.6702, 0.8358, 0.002], ["Ga", 0.5015, 0.0027, 0.0015], ["Ga", 0.6699, 0.3359, 0.999], ["Ga", 0.8394, 0.6699, 0.9994], ["Ga", 0.8371, 0.1713, 0.0009], ["N", 0.1675, 0.6679, 0.0139], ["N", 0.3372, 0.0036, 0.0138], ["N", 0.1715, 0.171, 0.0117], ["N", 0.3399, 0.5037, 0.0128], ["N", 0.504, 0.8373, 0.0142], ["N", 0.5051, 0.3394, 0.0124], ["N", 0.6718, 0.6688, 0.0121], ["N", 0.8369, 0.0045, 0.0136], ["N", 0.6695, 0.1708, 0.0131], ["N", 0.8379, 0.5021, 0.0119], ["N", 0.0021, 0.8365, 0.0138], ["N", 0.004, 0.3365, 0.0125], ["Ga", 0.1659, 0.666, 0.0524], ["Ga", 0.3342, 0.001, 0.0524], ["Ga", 0.1677, 0.1675, 0.0514], ["Ga", 0.3349, 0.4999, 0.0517], ["Ga", 0.5006, 0.8341, 0.0526], ["Ga", 0.5013, 0.3348, 0.0513], ["Ga", 0.6671, 0.666, 0.0514], ["Ga", 0.834, 0.0008, 0.0523], ["Ga", 0.6672, 0.1679, 0.0519], ["Ga", 0.834, 0.5001, 0.0511], ["Ga", 0.9994, 0.8332, 0.0522], ["Ga", 0.0007, 0.3341, 0.0516], ["N", 0.0, 0.5, 0.0646], ["N", 0.1667, 0.8333, 0.0646], ["N", 0.0, 0.0, 0.0646], ["N", 0.1667, 0.3333, 0.0646], ["N", 0.3333, 0.6667, 0.0646], ["N", 0.3333, 0.1667, 0.0646], ["N", 0.5, 0.5, 0.0646], ["N", 0.6667, 0.8333, 0.0646], ["N", 0.5, 0.0, 0.0646], ["N", 0.6667, 0.3333, 0.0646], ["N", 0.8333, 0.6667, 0.0646], ["N", 0.8333, 0.1667, 0.0646], ["Ga", 0.0, 0.5, 0.1037], ["Ga", 0.1667, 0.8333, 0.1037], ["Ga", 0.0, 0.0, 0.1037], ["Ga", 0.1667, 0.3333, 0.1037], ["Ga", 0.3333, 0.6667, 0.1037], ["Ga", 0.3333, 0.1667, 0.1037], ["Ga", 0.5, 0.5, 0.1037], ["Ga", 0.6667, 0.8333, 0.1037], ["Ga", 0.5, 0.0, 0.1037], ["Ga", 0.6667, 0.3333, 0.1037], ["Ga", 0.8333, 0.6667, 0.1037], ["Ga", 0.8333, 0.1667, 0.1037], ["N", 0.1667, 0.6667, 0.1165], ["N", 0.3333, 1.0, 0.1165], ["N", 0.1667, 0.1667, 0.1165], ["N", 0.3333, 0.5, 0.1165], ["N", 0.5, 0.8333, 0.1165], ["N", 0.5, 0.3333, 0.1165], ["N", 0.6667, 0.6667, 0.1165], ["N", 0.8333, 1.0, 0.1165], ["N", 0.6667, 0.1667, 0.1165], ["N", 0.8333, 0.5, 0.1165], ["N", 0.0, 0.8333, 0.1165], ["N", 1.0, 0.3333, 0.1165], ["Ga", 0.1667, 0.6667, 0.1556], ["Ga", 0.3333, 1.0, 0.1556], ["Ga", 0.1667, 0.1667, 0.1556], ["Ga", 0.3333, 0.5, 0.1556], ["Ga", 0.5, 0.8333, 0.1556], ["Ga", 0.5, 0.3333, 0.1556], ["Ga", 0.6667, 0.6667, 0.1556], ["Ga", 0.8333, 1.0, 0.1556], ["Ga", 0.6667, 0.1667, 0.1556], ["Ga", 0.8333, 0.5, 0.1556], ["Ga", 0.0, 0.8333, 0.1556], ["Ga", 1.0, 0.3333, 0.1556], ["N", 0.0, 0.5, 0.1684], ["N", 0.1667, 0.8333, 0.1684], ["N", 0.0, 0.0, 0.1684], ["N", 0.1667, 0.3333, 0.1684], ["N", 0.3333, 0.6667, 0.1684], ["N", 0.3333, 0.1667, 0.1684], ["N", 0.5, 0.5, 0.1684], ["N", 0.6667, 0.8333, 0.1684], ["N", 0.5, 0.0, 0.1684], ["N", 0.6667, 0.3333, 0.1684], ["N", 0.8333, 0.6667, 0.1684], ["N", 0.8333, 0.1667, 0.1684], ["Ga", 0.0, 0.5, 0.2075], ["Ga", 0.1667, 0.8333, 0.2075], ["Ga", 0.0, 0.0, 0.2075], ["Ga", 0.1667, 0.3333, 0.2075], ["Ga", 0.3333, 0.6667, 0.2075], ["Ga", 0.3333, 0.1667, 0.2075], ["Ga", 0.5, 0.5, 0.2075], ["Ga", 0.6667, 0.8333, 0.2075], ["Ga", 0.5, 0.0, 0.2075], ["Ga", 0.6667, 0.3333, 0.2075], ["Ga", 0.8333, 0.6667, 0.2075], ["Ga", 0.8333, 0.1667, 0.2075], ["N", 0.1667, 0.6667, 0.2202], ["N", 0.3333, 1.0, 0.2202], ["N", 0.1667, 0.1667, 0.2202], ["N", 0.3333, 0.5, 0.2202], ["N", 0.5, 0.8333, 0.2202], ["N", 0.5, 0.3333, 0.2202], ["N", 0.6667, 0.6667, 0.2202], ["N", 0.8333, 1.0, 0.2202], ["N", 0.6667, 0.1667, 0.2202], ["N", 0.8333, 0.5, 0.2202], ["N", 0.0, 0.8333, 0.2202], ["N", 1.0, 0.3333, 0.2202], ["H", 0.3333, 1.0, 0.2406], ["H", 0.1667, 0.1667, 0.2406], ["H", 0.3333, 0.5, 0.2406], ["H", 0.5, 0.8333, 0.2406], ["H", 0.6667, 0.6667, 0.2406], ["H", 0.6667, 0.1667, 0.2406], ["H", 0.8333, 0.5, 0.2406], ["H", 0.0, 0.8333, 0.2406], ["H", 1.0, 0.3333, 0.2406], ["O", 0.3805, 0.1743, 0.9644], ["O", 0.5267, 0.5543, 0.8833], ["Nb", 0.4564, 0.4805, 0.8497], ["O", 0.617, 0.8952, 0.6432], ["O", 0.4077, 0.4273, 0.8099], ["O", 0.3315, 0.8585, 0.9034], ["O", 0.6675, 0.8563, 0.9654], ["O", 0.0812, 0.4605, 0.8483], ["Nb", 0.6694, 0.0038, 0.9488], ["O", 0.5892, 0.5924, 0.6467], ["O", 0.7438, 0.4577, 0.6427], ["O", 0.6724, 0.979, 0.911], ["O", 0.5036, 0.4855, 0.5969], ["Nb", 0.5074, 0.8215, 0.6142], ["O", 0.6255, 0.1847, 0.7254], ["O", 0.8898, 0.327, 0.6965], ["O", 0.3308, 0.0291, 0.8145], ["O", 0.8679, 0.376, 0.8981], ["O", 0.3234, 0.6816, 0.9664], ["O", 0.6953, 0.7415, 0.9186], ["O", 0.4201, 0.6333, 0.8424], ["O", 0.0005, 0.171, 0.799], ["O", 0.6781, 0.3413, 0.9619], ["Nb", 0.6666, 0.5187, 0.617], ["Nb", 0.5293, 0.1129, 0.8178], ["O", 0.1221, 0.4821, 0.7339], ["O", 0.8648, 0.2171, 0.7535], ["O", 0.3899, 0.5096, 0.7473], ["O", 0.386, 0.3173, 0.9184], ["O", 0.6176, 0.2861, 0.7977], ["Nb", 0.0333, 0.859, 0.9472], ["O", 0.1114, 0.7267, 0.8625], ["O", 0.8125, 0.1711, 0.6518], ["Nb", 0.1642, 0.835, 0.8944], ["O", 0.6464, 0.5304, 0.8378], ["O", 0.663, 0.8342, 0.5954], ["O", 0.17, 0.8553, 0.9663], ["O", 0.3432, 0.6654, 0.5941], ["O", 0.8108, 0.6611, 0.5981], ["Ho", 0.158, 0.6248, 0.6178], ["O", 0.0129, 0.0453, 0.5983], ["O", 0.5192, 0.0028, 0.9646], ["O", 0.8152, 0.1591, 0.5971], ["O", 0.9379, 0.012, 0.8955], ["Nb", 0.1128, 0.5317, 0.8132], ["O", 0.6064, 0.0038, 0.808], ["Nb", 0.4418, 0.5506, 0.7824], ["O", 0.6487, 0.8986, 0.8622], ["Nb", 0.7644, 0.8735, 0.8901], ["O", 0.99, 0.9819, 0.9641], ["O", 0.093, 0.3057, 0.8976], ["O", 0.5298, 0.1479, 0.9152], ["O", 0.2993, 0.1716, 0.5985], ["O", 0.1154, 0.2866, 0.6946], ["O", 0.3608, 0.6681, 0.6429], ["Ho", 0.8131, 0.3276, 0.6215], ["O", 0.8761, 0.683, 0.9626], ["O", 0.0399, 0.4375, 0.6478], ["O", 0.6211, 0.5527, 0.776], ["O", 0.8212, 0.7688, 0.8672], ["Nb", 0.408, 0.5378, 0.6569], ["O", 0.0256, 0.5075, 0.9617], ["O", 0.2154, 0.4773, 0.7915], ["O", 0.1542, 0.9818, 0.9179], ["O", 0.9572, 0.4176, 0.7945], ["O", 0.6636, 0.3582, 0.5962], ["Nb", 0.5089, 0.2669, 0.9371], ["O", 0.1722, 0.7215, 0.8109], ["Nb", 0.7984, 0.3031, 0.7297], ["O", 0.1622, 0.3414, 0.5949], ["O", 0.2191, 0.9877, 0.8676], ["Nb", 0.2252, 0.4131, 0.7227], ["Ho", 0.1944, 0.1746, 0.8938], ["O", 0.7119, 0.7978, 0.8191], ["Nb", 0.042, 0.429, 0.8866], ["O", 0.8582, 0.6054, 0.8053], ["Ho", 0.8611, 0.5033, 0.9348], ["Nb", 0.7268, 0.4696, 0.7835], ["Nb", 0.8031, 0.7137, 0.8313], ["Nb", 0.2158, 0.5343, 0.9449], ["O", 0.3013, 0.3601, 0.6428], ["O", 0.1844, 0.3764, 0.9634], ["O", 0.9793, 0.4786, 0.5957], ["Nb", 0.9845, 0.2834, 0.6687], ["O", 0.0139, 0.855, 0.8255], ["O", 0.5815, 0.1679, 0.8515], ["O", 0.4779, 0.7274, 0.7933], ["O", 0.3191, 0.3097, 0.8606], ["O", 0.0364, 0.157, 0.6453], ["Ho", 0.8302, 0.0179, 0.6242], ["Nb", 0.1772, 0.2156, 0.6157], ["O", 0.3713, 0.5226, 0.6931], ["O", 0.4978, 0.9676, 0.5983], ["Nb", 0.1817, 0.8733, 0.8339], ["O", 0.8223, 0.156, 0.9637], ["O", 0.154, 0.2672, 0.7499], ["Nb", 0.5326, 0.823, 0.8289], ["O", 0.8003, 0.4569, 0.751], ["O", 0.5232, 0.5198, 0.9611], ["O", 0.9974, 0.721, 0.9166], ["O", 0.1626, 0.7959, 0.5996], ["Ho", 0.5281, 0.0073, 0.8832], ["O", 0.1326, 0.5725, 0.9117], ["Nb", 0.0347, 0.2903, 0.7743], ["O", 0.4152, 0.8842, 0.844], ["O", 0.6502, 0.4593, 0.9206], ["O", 0.3668, 0.5591, 0.9229], ["Nb", 0.5364, 0.549, 0.9231]]}, "structure_after_r2scan": {"lattice_angstrom": [[9.567, 5.524, 0.0], [-9.567, 5.524, 0.0], [0.0, 0.0, 50.075]], "sites_fractional": [["Ga", 0.9972, 0.4989, 0.5598], ["Ga", 0.1661, 0.8299, 0.5643], ["Ga", 0.0027, 0.0055, 0.5619], ["Ga", 0.1654, 0.3363, 0.5577], ["Ga", 0.3336, 0.667, 0.558], ["Ga", 0.3314, 0.1674, 0.5613], ["Ga", 0.4984, 0.4983, 0.5605], ["Ga", 0.6679, 0.8332, 0.5581], ["Ga", 0.4987, 0.9988, 0.5612], ["Ga", 0.6641, 0.3357, 0.5597], ["Ga", 0.8338, 0.6691, 0.5605], ["Ga", 0.8314, 0.1667, 0.5607], ["N", 0.165, 0.6657, 0.5473], ["N", 0.3314, 0.9993, 0.5495], ["N", 0.1668, 0.1682, 0.5472], ["N", 0.3348, 0.5005, 0.5467], ["N", 0.5015, 0.8356, 0.5466], ["N", 0.4961, 0.3308, 0.5473], ["N", 0.6659, 0.6655, 0.5472], ["N", 0.8354, 0.0017, 0.5477], ["N", 0.6638, 0.1669, 0.5482], ["N", 0.8325, 0.5025, 0.5472], ["N", 0.0022, 0.8372, 0.5495], ["N", 0.9966, 0.332, 0.5469], ["Ga", 0.1659, 0.667, 0.5087], ["Ga", 0.3327, 0.9995, 0.5097], ["Ga", 0.1667, 0.1662, 0.5085], ["Ga", 0.3342, 0.5002, 0.508], ["Ga", 0.5003, 0.8342, 0.5081], ["Ga", 0.499, 0.3326, 0.5086], ["Ga", 0.6666, 0.666, 0.5084], ["Ga", 0.8346, 0.0009, 0.5087], ["Ga", 0.666, 0.1664, 0.509], ["Ga", 0.8333, 0.5006, 0.5085], ["Ga", 0.001, 0.8342, 0.5097], ["Ga", 0.9991, 0.3332, 0.5082], ["N", 0.0, 0.5, 0.4957], ["N", 0.1667, 0.8333, 0.4957], ["N", 0.0, 0.0, 0.4957], ["N", 0.1667, 0.3333, 0.4957], ["N", 0.3333, 0.6667, 0.4957], ["N", 0.3333, 0.1667, 0.4957], ["N", 0.5, 0.5, 0.4957], ["N", 0.6667, 0.8333, 0.4957], ["N", 0.5, 0.0, 0.4957], ["N", 0.6667, 0.3333, 0.4957], ["N", 0.8333, 0.6667, 0.4957], ["N", 0.8333, 0.1667, 0.4957], ["Ga", 0.0, 0.5, 0.4566], ["Ga", 0.1667, 0.8333, 0.4566], ["Ga", 0.0, 0.0, 0.4566], ["Ga", 0.1667, 0.3333, 0.4566], ["Ga", 0.3333, 0.6667, 0.4566], ["Ga", 0.3333, 0.1667, 0.4566], ["Ga", 0.5, 0.5, 0.4566], ["Ga", 0.6667, 0.8333, 0.4566], ["Ga", 0.5, 0.0, 0.4566], ["Ga", 0.6667, 0.3333, 0.4566], ["Ga", 0.8333, 0.6667, 0.4566], ["Ga", 0.8333, 0.1667, 0.4566], ["N", 0.1667, 0.6667, 0.4438], ["N", 0.3333, 1.0, 0.4438], ["N", 0.1667, 0.1667, 0.4438], ["N", 0.3333, 0.5, 0.4438], ["N", 0.5, 0.8333, 0.4438], ["N", 0.5, 0.3333, 0.4438], ["N", 0.6667, 0.6667, 0.4438], ["N", 0.8333, 1.0, 0.4438], ["N", 0.6667, 0.1667, 0.4438], ["N", 0.8333, 0.5, 0.4438], ["N", 0.0, 0.8333, 0.4438], ["N", 1.0, 0.3333, 0.4438], ["Ga", 0.1667, 0.6667, 0.4047], ["Ga", 0.3333, 1.0, 0.4047], ["Ga", 0.1667, 0.1667, 0.4047], ["Ga", 0.3333, 0.5, 0.4047], ["Ga", 0.5, 0.8333, 0.4047], ["Ga", 0.5, 0.3333, 0.4047], ["Ga", 0.6667, 0.6667, 0.4047], ["Ga", 0.8333, 1.0, 0.4047], ["Ga", 0.6667, 0.1667, 0.4047], ["Ga", 0.8333, 0.5, 0.4047], ["Ga", 0.0, 0.8333, 0.4047], ["Ga", 1.0, 0.3333, 0.4047], ["N", 0.0, 0.5, 0.3919], ["N", 0.1667, 0.8333, 0.3919], ["N", 0.0, 0.0, 0.3919], ["N", 0.1667, 0.3333, 0.3919], ["N", 0.3333, 0.6667, 0.3919], ["N", 0.3333, 0.1667, 0.3919], ["N", 0.5, 0.5, 0.3919], ["N", 0.6667, 0.8333, 0.3919], ["N", 0.5, 0.0, 0.3919], ["N", 0.6667, 0.3333, 0.3919], ["N", 0.8333, 0.6667, 0.3919], ["N", 0.8333, 0.1667, 0.3919], ["Ga", 0.0, 0.5, 0.3529], ["Ga", 0.1667, 0.8333, 0.3529], ["Ga", 0.0, 0.0, 0.3529], ["Ga", 0.1667, 0.3333, 0.3529], ["Ga", 0.3333, 0.6667, 0.3529], ["Ga", 0.3333, 0.1667, 0.3529], ["Ga", 0.5, 0.5, 0.3529], ["Ga", 0.6667, 0.8333, 0.3529], ["Ga", 0.5, 0.0, 0.3529], ["Ga", 0.6667, 0.3333, 0.3529], ["Ga", 0.8333, 0.6667, 0.3529], ["Ga", 0.8333, 0.1667, 0.3529], ["N", 0.1667, 0.6667, 0.3401], ["N", 0.3333, 1.0, 0.3401], ["N", 0.1667, 0.1667, 0.3401], ["N", 0.3333, 0.5, 0.3401], ["N", 0.5, 0.8333, 0.3401], ["N", 0.5, 0.3333, 0.3401], ["N", 0.6667, 0.6667, 0.3401], ["N", 0.8333, 1.0, 0.3401], ["N", 0.6667, 0.1667, 0.3401], ["N", 0.8333, 0.5, 0.3401], ["N", 0.0, 0.8333, 0.3401], ["N", 1.0, 0.3333, 0.3401], ["H", 0.3333, 1.0, 0.3197], ["H", 0.1667, 0.1667, 0.3197], ["H", 0.3333, 0.5, 0.3197], ["H", 0.5, 0.8333, 0.3197], ["H", 0.6667, 0.6667, 0.3197], ["H", 0.6667, 0.1667, 0.3197], ["H", 0.8333, 0.5, 0.3197], ["H", 0.0, 0.8333, 0.3197], ["H", 1.0, 0.3333, 0.3197], ["Ga", 0.0023, 0.5, 0.9989], ["Ga", 0.1686, 0.8336, 0.0025], ["Ga", 0.9996, 0.9997, 0.0006], ["Ga", 0.1684, 0.335, 0.9999], ["Ga", 0.3345, 0.6683, 0.002], ["Ga", 0.3376, 0.1668, 0.9999], ["Ga", 0.5018, 0.5005, 0.9974], ["Ga", 0.6681, 0.8334, 0.0014], ["Ga", 0.4998, 0.9995, 0.0012], ["Ga", 0.666, 0.3318, 0.9987], ["Ga", 0.8368, 0.6669, 0.9991], ["Ga", 0.8346, 0.1681, 0.0002], ["N", 0.1657, 0.6654, 0.0136], ["N", 0.3352, 0.0004, 0.0136], ["N", 0.1692, 0.1676, 0.0116], ["N", 0.337, 0.5006, 0.0125], ["N", 0.5013, 0.8333, 0.0137], ["N", 0.5023, 0.3363, 0.0122], ["N", 0.669, 0.6659, 0.0116], ["N", 0.8351, 0.0018, 0.0132], ["N", 0.6675, 0.1677, 0.0129], ["N", 0.8344, 0.4987, 0.0117], ["N", 0.0001, 0.8334, 0.0136], ["N", 0.0009, 0.3332, 0.0126], ["Ga", 0.1659, 0.6659, 0.0522], ["Ga", 0.3339, 0.0005, 0.0523], ["Ga", 0.1673, 0.167, 0.0514], ["Ga", 0.3345, 0.4998, 0.0516], ["Ga", 0.5002, 0.8336, 0.0524], ["Ga", 0.5009, 0.3345, 0.0512], ["Ga", 0.6668, 0.6657, 0.0512], ["Ga", 0.8337, 0.0006, 0.052], ["Ga", 0.667, 0.1675, 0.0517], ["Ga", 0.8335, 0.4997, 0.0511], ["Ga", 0.9992, 0.8329, 0.0521], ["Ga", 0.0, 0.3335, 0.0516], ["N", 0.0, 0.5, 0.0646], ["N", 0.1667, 0.8333, 0.0646], ["N", 0.0, 0.0, 0.0646], ["N", 0.1667, 0.3333, 0.0646], ["N", 0.3333, 0.6667, 0.0646], ["N", 0.3333, 0.1667, 0.0646], ["N", 0.5, 0.5, 0.0646], ["N", 0.6667, 0.8333, 0.0646], ["N", 0.5, 0.0, 0.0646], ["N", 0.6667, 0.3333, 0.0646], ["N", 0.8333, 0.6667, 0.0646], ["N", 0.8333, 0.1667, 0.0646], ["Ga", 0.0, 0.5, 0.1037], ["Ga", 0.1667, 0.8333, 0.1037], ["Ga", 0.0, 0.0, 0.1037], ["Ga", 0.1667, 0.3333, 0.1037], ["Ga", 0.3333, 0.6667, 0.1037], ["Ga", 0.3333, 0.1667, 0.1037], ["Ga", 0.5, 0.5, 0.1037], ["Ga", 0.6667, 0.8333, 0.1037], ["Ga", 0.5, 0.0, 0.1037], ["Ga", 0.6667, 0.3333, 0.1037], ["Ga", 0.8333, 0.6667, 0.1037], ["Ga", 0.8333, 0.1667, 0.1037], ["N", 0.1667, 0.6667, 0.1165], ["N", 0.3333, 1.0, 0.1165], ["N", 0.1667, 0.1667, 0.1165], ["N", 0.3333, 0.5, 0.1165], ["N", 0.5, 0.8333, 0.1165], ["N", 0.5, 0.3333, 0.1165], ["N", 0.6667, 0.6667, 0.1165], ["N", 0.8333, 1.0, 0.1165], ["N", 0.6667, 0.1667, 0.1165], ["N", 0.8333, 0.5, 0.1165], ["N", 0.0, 0.8333, 0.1165], ["N", 1.0, 0.3333, 0.1165], ["Ga", 0.1667, 0.6667, 0.1556], ["Ga", 0.3333, 1.0, 0.1556], ["Ga", 0.1667, 0.1667, 0.1556], ["Ga", 0.3333, 0.5, 0.1556], ["Ga", 0.5, 0.8333, 0.1556], ["Ga", 0.5, 0.3333, 0.1556], ["Ga", 0.6667, 0.6667, 0.1556], ["Ga", 0.8333, 1.0, 0.1556], ["Ga", 0.6667, 0.1667, 0.1556], ["Ga", 0.8333, 0.5, 0.1556], ["Ga", 0.0, 0.8333, 0.1556], ["Ga", 1.0, 0.3333, 0.1556], ["N", 0.0, 0.5, 0.1684], ["N", 0.1667, 0.8333, 0.1684], ["N", 0.0, 0.0, 0.1684], ["N", 0.1667, 0.3333, 0.1684], ["N", 0.3333, 0.6667, 0.1684], ["N", 0.3333, 0.1667, 0.1684], ["N", 0.5, 0.5, 0.1684], ["N", 0.6667, 0.8333, 0.1684], ["N", 0.5, 0.0, 0.1684], ["N", 0.6667, 0.3333, 0.1684], ["N", 0.8333, 0.6667, 0.1684], ["N", 0.8333, 0.1667, 0.1684], ["Ga", 0.0, 0.5, 0.2075], ["Ga", 0.1667, 0.8333, 0.2075], ["Ga", 0.0, 0.0, 0.2075], ["Ga", 0.1667, 0.3333, 0.2075], ["Ga", 0.3333, 0.6667, 0.2075], ["Ga", 0.3333, 0.1667, 0.2075], ["Ga", 0.5, 0.5, 0.2075], ["Ga", 0.6667, 0.8333, 0.2075], ["Ga", 0.5, 0.0, 0.2075], ["Ga", 0.6667, 0.3333, 0.2075], ["Ga", 0.8333, 0.6667, 0.2075], ["Ga", 0.8333, 0.1667, 0.2075], ["N", 0.1667, 0.6667, 0.2202], ["N", 0.3333, 1.0, 0.2202], ["N", 0.1667, 0.1667, 0.2202], ["N", 0.3333, 0.5, 0.2202], ["N", 0.5, 0.8333, 0.2202], ["N", 0.5, 0.3333, 0.2202], ["N", 0.6667, 0.6667, 0.2202], ["N", 0.8333, 1.0, 0.2202], ["N", 0.6667, 0.1667, 0.2202], ["N", 0.8333, 0.5, 0.2202], ["N", 0.0, 0.8333, 0.2202], ["N", 1.0, 0.3333, 0.2202], ["H", 0.3333, 1.0, 0.2406], ["H", 0.1667, 0.1667, 0.2406], ["H", 0.3333, 0.5, 0.2406], ["H", 0.5, 0.8333, 0.2406], ["H", 0.6667, 0.6667, 0.2406], ["H", 0.6667, 0.1667, 0.2406], ["H", 0.8333, 0.5, 0.2406], ["H", 0.0, 0.8333, 0.2406], ["H", 1.0, 0.3333, 0.2406], ["O", 0.3712, 0.1622, 0.9643], ["O", 0.5007, 0.5312, 0.8825], ["Nb", 0.4342, 0.4631, 0.8487], ["O", 0.6252, 0.9037, 0.6432], ["O", 0.4015, 0.4464, 0.8065], ["O", 0.3061, 0.8376, 0.8985], ["O", 0.6663, 0.8532, 0.9646], ["O", 0.0068, 0.4366, 0.851], ["Nb", 0.6644, 0.9981, 0.9478], ["O", 0.5934, 0.5931, 0.6467], ["O", 0.7517, 0.4615, 0.6426], ["O", 0.6587, 0.9596, 0.9101], ["O", 0.51, 0.4874, 0.5967], ["Nb", 0.5137, 0.8258, 0.6146], ["O", 0.6215, 0.1368, 0.7193], ["O", 0.8951, 0.3285, 0.6968], ["O", 0.3053, 0.017, 0.8139], ["O", 0.8363, 0.3335, 0.9044], ["O", 0.3135, 0.6672, 0.9654], ["O", 0.6726, 0.7176, 0.9171], ["O", 0.3983, 0.6203, 0.8435], ["O", 0.9822, 0.1576, 0.7995], ["O", 0.6671, 0.3315, 0.9616], ["Nb", 0.6726, 0.5199, 0.6167], ["Nb", 0.5021, 0.082, 0.8198], ["O", 0.161, 0.5214, 0.7305], ["O", 0.8662, 0.2112, 0.752], ["O", 0.4225, 0.5195, 0.7504], ["O", 0.3718, 0.2914, 0.9168], ["O", 0.5893, 0.2555, 0.7979], ["Nb", 0.0271, 0.8491, 0.9465], ["O", 0.0782, 0.7144, 0.8588], ["O", 0.8239, 0.1835, 0.6516], ["Nb", 0.138, 0.8176, 0.8914], ["O", 0.6179, 0.4961, 0.8383], ["O", 0.6687, 0.8398, 0.5956], ["O", 0.1625, 0.8433, 0.9656], ["O", 0.347, 0.669, 0.5946], ["O", 0.815, 0.662, 0.5978], ["Ho", 0.167, 0.6327, 0.6184], ["O", 0.0154, 0.0489, 0.5986], ["O", 0.5146, 0.9943, 0.9644], ["O", 0.8205, 0.1652, 0.5972], ["O", 0.9187, 0.9799, 0.894], ["Nb", 0.0325, 0.5248, 0.8173], ["O", 0.5931, 0.9907, 0.8082], ["Nb", 0.5021, 0.5804, 0.7825], ["O", 0.6315, 0.8794, 0.8607], ["Nb", 0.7429, 0.8498, 0.8886], ["O", 0.9897, 0.9747, 0.9638], ["O", 0.0679, 0.272, 0.8953], ["O", 0.5166, 0.1229, 0.9155], ["O", 0.3028, 0.1745, 0.5983], ["O", 0.1244, 0.2995, 0.6971], ["O", 0.3701, 0.6713, 0.6437], ["Ho", 0.8238, 0.3357, 0.6215], ["O", 0.8681, 0.6746, 0.9622], ["O", 0.0539, 0.4466, 0.6489], ["O", 0.6745, 0.5614, 0.7839], ["O", 0.7914, 0.7416, 0.8639], ["Nb", 0.4154, 0.5402, 0.6577], ["O", 0.0147, 0.4994, 0.9619], ["O", 0.138, 0.4631, 0.7998], ["O", 0.1425, 0.966, 0.9166], ["O", 0.8936, 0.3874, 0.7919], ["O", 0.671, 0.3593, 0.5963], ["Nb", 0.4962, 0.2466, 0.9363], ["O", 0.1474, 0.7174, 0.8099], ["Nb", 0.7823, 0.2737, 0.7273], ["O", 0.1674, 0.3422, 0.5951], ["O", 0.1804, 0.972, 0.8656], ["Nb", 0.2426, 0.4269, 0.7241], ["Ho", 0.1793, 0.1543, 0.8916], ["O", 0.6727, 0.7535, 0.8162], ["Nb", 0.0021, 0.3892, 0.8883], ["O", 0.8608, 0.56, 0.8149], ["Ho", 0.8468, 0.4914, 0.9355], ["Nb", 0.7348, 0.4239, 0.7859], ["Nb", 0.7739, 0.6762, 0.8291], ["Nb", 0.1994, 0.5177, 0.9446], ["O", 0.305, 0.3641, 0.6433], ["O", 0.1684, 0.3612, 0.9633], ["O", 0.9917, 0.4838, 0.5963], ["Nb", 0.9968, 0.2903, 0.6688], ["O", 0.9763, 0.8376, 0.8206], ["O", 0.5649, 0.1495, 0.8526], ["O", 0.4551, 0.7182, 0.7929], ["O", 0.2984, 0.2889, 0.8576], ["O", 0.0412, 0.1615, 0.6461], ["Ho", 0.8356, 0.0269, 0.6244], ["Nb", 0.182, 0.2171, 0.616], ["O", 0.3891, 0.5246, 0.6945], ["O", 0.5008, 0.969, 0.5983], ["Nb", 0.1459, 0.8654, 0.8307], ["O", 0.817, 0.15, 0.9629], ["O", 0.1616, 0.2955, 0.7541], ["Nb", 0.5069, 0.8007, 0.8281], ["O", 0.7537, 0.4081, 0.7496], ["O", 0.5094, 0.5054, 0.9604], ["O", 0.9828, 0.705, 0.9156], ["O", 0.1658, 0.7976, 0.5994], ["Ho", 0.5128, 0.9861, 0.8829], ["O", 0.107, 0.5396, 0.911], ["Nb", 0.0232, 0.2896, 0.7773], ["O", 0.3997, 0.8787, 0.8423], ["O", 0.6339, 0.44, 0.9201], ["O", 0.3437, 0.5302, 0.9222], ["Nb", 0.5174, 0.5272, 0.9222]]}, "definitions": "The barrier for holes is the channel's valence edge less the insulator's, and that for electrons is the insulator's conduction edge less the channel's. By our own rule, the glass's valence edge passes over one filled level for every 20 anions, which in oxides usually puts it 0.2 to 0.7 eV under the highest, and with nitrogen can put it further. Its conduction edge passes over up to as many empty levels that are spread over fewer than ten atoms.", "run_times": ["r²SCAN and HSE06 on the channel's crystal in our DFT code (4 atoms): 11 s on 16 vCPUs (Intel Xeon).", "melt, quench and vibrations of the glass with PET-MAD, 6 runs (99 atoms): 928 to 1,948 s each on 4 vCPUs (AMD EPYC, Intel Xeon).", "r²SCAN relaxation of the glass in our DFT code, 6 runs (99 atoms): 305 to 1,123 s each on 16 vCPUs (Intel Xeon).", "levels of the glass in our DFT code, once with HSE06 and twice with dielectric-dependent PBE0, 6 runs (99 atoms): 369 to 822 s each on 16 vCPUs (Intel Xeon).", "melt and quench of the insulator on the channel with PET-MAD, 10 runs (276 atoms): 977 to 2,527 s each on 16 vCPUs (AMD EPYC).", "r²SCAN relaxation of the stack in our DFT code, 10 runs (366 atoms): 427 to 1,225 s each on 16 vCPUs (AMD EPYC, Intel Xeon)."]}